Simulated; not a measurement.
{"formula": "Y2MgNiO6", "space_group": "R-3", "property": "effective masses", "method": {"name": "r²SCAN+U without spin–orbit coupling or phonons, as the bare bands' conductivity masses, averaged over each edge's carriers at 300 K", "program": "The DFT code and BoltzTraP2 26.3.1", "known_error": "We have no test on the edges of a gap that may lie between d levels, whose masses depend strongly on the functional and the U."}, "notes": ["A carrier's mass is the harmonic mean over directions.", "The distance to the next band is the least at one k-point, among the states within 0.1 eV of the edge.", "Coordinates of k are in the reciprocal axes of the conventional cell.", "The remaining notes are on the crystal's structure and ground state.", "In a compound of low-spin Fe, Co or Ni without moments, the gap in r²SCAN+U can be too wide as well as too narrow."], "structure": {"cell": {"a": 5.397, "c": 12.59}, "sites": [["Y", "6c", 0, 0, 0.2573], ["Mg", "3a", 0, 0, 0], ["Ni", "3b", 0, 0, 0.5], ["O", "18f", 0.0209, 0.4244, 0.2501]], "relaxed_in": "r²SCAN+U (U = 2.4 eV on Ni)", "starting_structure": "a calculated one from the Alexandria database"}, "values": {"electron_mass_mₑ": 2.9, "electron_masses_by_direction_mₑ": {"in the ab plane": 3.9, "along c": 1.9}, "electron_density_of_states_mass_mₑ": 5.9, "effective_density_of_conduction_states_at_300_K_per_cm3": 3.6e+20, "conduction_bottom_at": "zone-boundary point k = (0, 0.5, 1)", "distance_to_the_next_conduction_band_eV": 0.3, "hole_mass_mₑ": 1.5, "hole_masses_by_direction_mₑ": {"in the ab plane": 2.8, "along c": 0.77}, "hole_density_of_states_mass_mₑ": 1.7, "effective_density_of_valence_states_at_300_K_per_cm3": 5.3e+19, "valence_top_at": "Γ", "distance_to_the_next_valence_band_eV": 0.45}, "ground_state": {"method": "r²SCAN+U", "program": "dft", "energy_above_hull_meV_per_atom": 53, "magnetic_order": "none"}, "run_times": {"this_property": ["r²SCAN+U single point with band energies (10 atoms, 7×7×7 k-mesh, bands at 90 k-points): 14 s on 4 vCPUs (Intel Xeon).", "r²SCAN+U single point with band energies, 4 runs (10 atoms, 7×7×7 k-mesh): from 7 s (bands at 302 k-points) to 8 s (bands at 320 k-points) on 16 vCPUs (AMD EPYC), summing to 30 s.", "BoltzTraP2, band interpolation and Boltzmann transport (10 atoms, 4 bands, 538 irreducible k-points): 10 s on 4 vCPUs (Intel Xeon).", "Together these used 9.6 vCPU-minutes."]}}